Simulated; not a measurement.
{"formula": "Au2InGa", "space_group": "P2_1/m", "property": "surface energy and work function", "of": {"face": "(0 0 1)", "terminations": ["Ga, with Au at 1.10 Å beneath it as cut", "In, with Au at 0.67 Å beneath it as cut"]}, "method": {"name": "r²SCAN on a slab", "program": "dft", "known_error": "In our r²SCAN tests, work functions were 0.2 eV too low on average and up to 0.7 (37 faces of 16 crystals), and five elements' mean surface energies within 21% of measurement; compounds' are untested."}, "notes": ["The surface stress is rough: in our test on one face of a metal, it went from 0.8 to 1.9 N/m with the mesh and the thickness.", "The cut breaks 13.4 Au–In (2.94 to 2.98 Å), 8.9 Au–Ga (2.63 Å) and 8.9 In–Ga (3.40 Å) bonds per nm², for the two new faces together.", "The slab's two sides differ, so its energy and stress are their means, and any pair of numbers is in the order of the terminations.", "The slab is bare and stoichiometric. A learned potential (PET-OMat) chose its cut and starting positions, from which r²SCAN relaxed it, with its middle held. A reconstruction may have been missed, and no other thickness was tried.", "The values leave out spin–orbit coupling."], "structure": {"cell": {"a": 5.767, "b": 3.894, "c": 7.407, "beta": 109.3}, "sites": [["Au", "2e", 0.186, 0.25, 0.0093], ["Au", "2e", 0.197, 0.25, 0.5809], ["In", "2e", 0.7199, 0.25, 0.6775], ["Ga", "2e", 0.6594, 0.25, 0.1669]], "relaxed_in": "r²SCAN", "starting_structure": "a calculated one from the Alexandria database", "slab": {"atoms": 16, "thickness_A": 14.0, "surface_cell": {"a": 3.89, "b": 5.77, "gamma": 90.0}}}, "values": {"mean_surface_energy_J_per_m2": 0.75, "work_function_eV": [4.24, 4.16], "mean_tensile_surface_stress_averaged_over_directions_N_per_m": -0.3, "outer_atoms_move_out_from_slab_middle_A": [{"Ga": -0.33}, {"In": -0.09}]}, "ground_state": {"method": "r²SCAN", "program": "dft", "energy_above_hull_meV_per_atom": 18, "magnetic_order": "none"}, "notes_on_the_results": {"notes": ["Another cut of this face gives 0.79 J/m², as the mean of its two sides."]}, "run_times": {"this_property": ["The learned potential PET-OMat, first guess at the structure, which DFT may not use (8 atoms): 8 s on 4 vCPUs (Intel Xeon).", "The learned potential PET-OMat, screening and relaxations of candidate slabs, 4 runs (at most 112 atoms): from 37 s (1 face) to 5.0 min (15 faces) on 16 vCPUs, summing to 7.6 min.", "r²SCAN relaxation in a fixed cell, 6 runs (cell with vacuum): from 18 s (16 atoms, 70 k-points, 4 steps) to 2.1 min (32 atoms, 36 k-points, 6 steps) on 16 vCPUs, summing to 4.6 min.", "r²SCAN single point, 10 runs: from 11 s (8 atoms, 1,274 k-points) to 77 s (24 atoms, 112 k-points, cell with vacuum) on 16 vCPUs, summing to 5.5 min.", "Together these used 4.7 vCPU-hours.", "These runs were for 6 cuts of its faces together."]}}